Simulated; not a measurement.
{"formula": "CsSn2VF8", "space_group": "P-1", "property": "Mössbauer parameters", "of": {"nucleus": "119Sn"}, "method": {"name": "r²SCAN", "program": "dft", "known_error": "In our tests its isomer shifts missed 27 measured ones by 0.12 mm/s on average, and its splittings were typically a quarter off, and too large for tin(II)."}, "notes": ["The parameters are for atoms at rest. Velocities are for the γ ray of 23.87 keV. They are calculated without the U, on the structure and in the magnetic order that r²SCAN+U gave. The splitting has the sign of eQVzz, for the excited level's tabulated quadrupole moment Q of −132 mb (Stone, IAEA, INDC(NDS)-0833, 2021).", "The hyperfine field rests on the calculated magnetic order, leaves out its orbital and dipolar parts, and isn't given as a value. At Sb in Pd₂MnSb it was 15% too large (Phys. Rev. C 13, OSTI 7362589).", "The isomer shift is against CaSnO₃ or SnO₂, from the density at the nucleus by a straight line that is fitted to the measured shifts of 27 sites. How well it ranks similar crystals hasn't been tested.", "Spin–orbit coupling is left out, which can move the gradients at and beside Sn. In our tests it moved some heavy elements' by next to nothing, and Bi's in Bi₂Se₃ by over half.", "The gradients are those of the magnetic state, whose order, uneven filling of the orbitals or slight distortion can give a site a gradient or an asymmetry that the structure's symmetry forbids.", "The remaining notes are on the crystal's structure and ground state.", "In our tests on five chlorides and bromides, the gap in r²SCAN with a U was up to 1.5 eV too narrow. We have tested no fluoride, whose gap may be several eV too narrow.", "r²SCAN+U can choose the wrong magnetic order, or give one to a crystal that really has none."], "caution": "The crystal's structure or ground state is in some doubt; see the notes after the results.", "values": {"sites": {"Sn": {"isomer_shift_mm_per_s": 3.47, "quadrupole_splitting_mm_per_s": 2.05, "Vzz_1e21_V_per_m2": -24.1, "asymmetry": 0.38, "Vzz_axis": "at 37° to its shortest bond (to F)", "contact_hyperfine_field_T": null}}}, "structure": {"cell": {"a": 4.892, "b": 5.301, "c": 8.424, "alpha": 82.49, "beta": 87.37, "gamma": 88.03}, "sites": [["Cs", "1a", 0, 0, 0], ["Sn", "2i", 0.5155, 0.5119, 0.2755], ["V", "1b", 0, 0, 0.5], ["F", "2i", 0.1928, 0.8148, 0.3461], ["F", "2i", 0.248, 0.2987, 0.4384], ["F", "2i", 0.2469, 0.8745, 0.6668], ["F", "2i", 0.2641, 0.4253, 0.1068]], "relaxed_in": "r²SCAN+U (U = 1 eV on V)", "starting_structure": "a calculated one from the Alexandria database"}, "ground_state": {"method": "r²SCAN+U", "program": "dft", "energy_above_hull_meV_per_atom": 55, "magnetic_order": "ferromagnetic", "kind_of_order_is_decided_in_this_method": false}, "notes_on_the_results": {"notes": ["At Sn the calculation gives a contact hyperfine field of −1.6 T, counted as positive along the crystal's net spin moment.", "By Löwdin's projections, Sn's valence shell holds 1.72 s and 1.09 p electrons, of which the p orbital along the axis of Vzz holds 0.48 electrons, and the two across it 0.30 each on average. These counts move charge from anions to cations, so they compare only between sites with like neighbours, and to about 0.03 electron. In our tests an imbalance of under 0.2 electron followed the gradient poorly. In a few test crystals an s electron was worth about +3.6 mm/s of shift, and a p electron −0.4.", "The remaining notes are on the crystal's structure and ground state.", "Started from a learned potential's guess instead, DFT relaxes the crystal into another form, with space group P-1 and 18.67 Å³ per atom, which is 6 meV per atom lower, and which the energy above the hull doesn't count.", "The magnetic order is undecided, since the lowest states are too close to rank with confidence.", "The electrons with a U may settle in several states, and this is the lowest that a search found in this cell."]}, "run_times": {"this_property": ["r²SCAN single point, 3 runs (12 atoms, spin-polarised): from 18 s (60 k-points) to 65 s (168 k-points) on 16 vCPUs, summing to 1.8 min.", "r²SCAN single point with electric field gradients (12 atoms, 168 k-points, spin-polarised): 33 s on 16 vCPUs (Intel Xeon).", "Together these used 38 vCPU-minutes."]}}